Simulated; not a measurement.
{"formula": "Rb3NaIrO6", "space_group": "R-3c", "property": "refractive index and optical absorption", "method": {"name": "r²SCAN by independent particles, moved to HSE06's gap, without excitons, local fields, phonons or spin–orbit coupling", "program": "dft", "known_error": "Our tests don't cover a spectrum that fails its checks."}, "notes": ["The remaining notes are on the crystal's structure and ground state.", "The magnetic orders were compared without spin–orbit coupling, which is strong on Ir, and can change which is lowest.", "r²SCAN can choose the wrong magnetic order, or give one to a crystal that really has none."], "caution": "Some of these results are doubtful; see the notes after them.", "values": {"refractive_index_at_589_nm": null, "onset_of_direct_absorption_at_1_per_μm_eV": null}, "structure": {"cell": {"a": 10.627, "c": 11.798}, "sites": [["Rb", "18e", 0.3543, 0, 0.25], ["Na", "6a", 0, 0, 0.25], ["Ir", "6b", 0, 0, 0], ["O", "36f", 0.0144, 0.1499, 0.4071]], "relaxed_in": "r²SCAN", "starting_structure": "a guess, made by putting other elements into another crystal's structure, and relaxing or resizing it with learned potentials"}, "ground_state": {"method": "r²SCAN", "program": "dft", "energy_above_hull_meV_per_atom": 22, "magnetic_order": "antiferromagnetic"}, "notes_on_the_results": {"notes": ["The unshifted direct gap is under 0.15 eV. The dipoles grow as one over that gap, and a shift doesn't shrink them, so the absorption near the edge can be far too high. So none of the figures in these notes is given as a value.", "Optical spectrum by independent particles, in the DFT code with r²SCAN, without excitons, local fields, phonons or spin–orbit coupling. Every transition is moved up by 1.21 eV, which makes the least direct gap 1.33 eV, as in HSE06. The band gap in HSE06 is 1.30 eV, and without phonons nothing is absorbed between the two.", "The transition across r²SCAN's least direct gap is forbidden or nearly so: its Kane energy 2|p|²/m is under 0.01 eV. The first one at that point whose mean Kane energy is 1 eV or more lies 1.97 eV higher.", "Averaged over polarisations, absorption reaches 1 per μm (10⁴ cm⁻¹) at 1.40 eV, which is 0.11 eV above the band gap of 1.30 eV, and 10 per μm at 1.45 eV. At 589 nm (2.10 eV) it is 34 per μm.", "The polarisations' onsets lie close together: their spread, from where one reaches 1 per μm to where all do, is 0.03 eV.", "Up to 8 eV, the mean ε₂, smoothed by 0.1 eV, has peaks of 2.5 at 1.5 eV, 2.6 at 2.1 eV, 12 at 3.4 eV and 3.4 at 4.6 eV.", "With the ions held, the mean permittivity is 5.25 in the static limit, for a long-wave index of 2.29 and a birefringence of 0.076. At 589 nm the mean refractive index is 2.12 (2.44 across c and 2.68 along c), with a birefringence of 0.259. That photon's energy lies above the direct gap, so the index there is the real part of a complex one, and can change fast with the wavelength. The mean index rises by 0.2434 from 656 to 486 nm, for an Abbe number of 4.0, which doesn't count, since the crystal absorbs at or near those wavelengths.", "Sunlight (AM1.5G) offers 35.8 mA/cm² above the band gap of 1.30 eV, of which a film 500 nm thick on a mirror, with no reflection at its front, absorbs 27.8. With only the radiative loss of a perfect absorber with that gap, the film's efficiency would be 25.5%.", "The shift exceeds the gap that it corrects, so the strength of the absorption near the edge is uncertain. In a magnet one shift for all transitions is crude, and those within an ion's own shell, which colour many such crystals, are missing. If p, d or f levels of Ir form a band edge, spin–orbit coupling mixes them, which can brighten a weak or forbidden transition, though not one that parity forbids.", "The order of its spins splits polarisations that the given structure makes alike, so the spread of the onsets is unsure, and the birefringence may owe something to that order.", "HSE06 can hold up moments and open a false gap in a compound of a 4d or 5d metal that is really a metal, as many ruthenates and molybdates are.", "The remaining notes are on the crystal's structure and ground state.", "Without a U, the gap in r²SCAN of a compound with moments on an open d shell can be several times too narrow."]}, "run_times": {"this_property": ["HSE06 single point with band energies (44 atoms, 12 k-points, bands at 6 k-points, spin-polarised): 2.6 min on 32 vCPUs (Intel Xeon).", "r²SCAN single point with independent-particle optics (44 atoms, 250 k-points, 351 bands, k·p interpolation between the k-points, spin-polarised): 9.6 min on 16 vCPUs (Intel Xeon).", "r²SCAN single point with independent-particle optics (44 atoms, 250 k-points, 1 k-point for the optics, 72 empty bands, spin-polarised): 23 min on 16 vCPUs (Intel Xeon).", "Together these used 10 vCPU-hours."]}}